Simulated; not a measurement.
{"formula": "BaCaO2", "space_group": "Pnma", "property": "lattice thermal conductivity", "of": {"temperature_K": 600}, "method": {"name": "the phonons' Boltzmann equation with three-phonon, four-phonon and isotope scattering, and wave-like tunnelling between branches, on forces from r²SCAN", "program": "The DFT code, phono3py 4.13 and FourPhonon 1.3, with our own scripts for the force constants", "known_error": "In our test of r²SCAN near 300 K on 7 crystals with such strongly damped phonons, it was typically a factor of 1.4 from the measured value, and mostly too low."}, "notes": ["Ba and Ca are ordered here on sites with like surroundings, over which a real sample may mix them at random. The conductivity is the ordered model's. Scattering by disorder is left out, so the disordered alloy's may be several times lower, above all where it mixes unlike masses.", "The conductivity is a mean over directions, for the perfect lattice as it is at 0 K, whether or not that survives to this temperature.", "The force constants were fitted to the forces in 86 randomly displaced supercells, with Born charges found by perturbation theory with r²SCAN.", "The strongest bonds set the cubic forces' share, which says little of a loosely held atom.", "The carriers' medians are weighted by the heat that each mode carries, and that of the free path needn't be the product of the other two. These medians follow whichever modes still carry the heat, so more scattering can raise them.", "Branches are counted from the lowest at each wavevector.", "The phonons' mesh has 455 wavevectors, and a listed mode's share of the heat is that of all its equivalent wavevectors together. The modes nearest Γ also stand for the longer waves that the mesh misses, so their shares, and those of the lowest frequencies, depend on the mesh.", "Tunnelling between branches is in the conductivity, and is left out of the shares of the heat and of the medians.", "The grains' walls are taken to scatter every phonon. The values by axis within one grain have the bulk crystal's tunnelling.", "Wavevectors q are in the reciprocal axes of the conventional cell.", "The remaining notes are on the crystal's structure and ground state.", "The gap in r²SCAN is typically 20 to 30% too narrow, by our tests."], "caution": "Some of these results are doubtful; see the notes after them.", "values": {"conductivity_W_per_m_K": 2.0, "conductivity_by_axis_W_per_m_K": {"a": 1.7, "b": 2.4, "c": 1.8}, "isotopically_pure_conductivity_W_per_m_K": 2.0, "conductivity_in_100_nm_grains_W_per_m_K": 1.7, "conductivity_by_axis_within_one_100_nm_grain_W_per_m_K": {"a": 1.5, "b": 2.2, "c": 1.5}, "frequency_below_which_heat_is_carried_in_100_nm_grains_cm-1": {"50%": 68, "90%": 324}, "percent_of_heat_by_the_lowest_three_branches_in_100_nm_grains": 47, "lattice_thermal_diffusivity_mm2_per_s": 0.87, "isochoric_heat_capacity_MJ_per_m3_K": 2.28, "heat_carriers": {"median_free_path_nm": 9.1, "median_speed_km_per_s": 2.5, "median_lifetime_ps": 3.3, "percent_of_heat_capacity_that_carries_half_the_heat": 1.2}, "frequency_below_which_heat_is_carried_cm-1": {"50%": 57, "90%": 289}, "percent_of_heat_by_frequency_cm-1": {"0 to 50": 43, "50 to 100": 28, "100 to 150": 7, "150 to 200": 5, "200 to 250": 5, "250 to 300": 2, "300 to 350": 2, "350 to 400": 3, "over 400": 4}, "percent_of_heat_by_branch": {"1": 15, "2": 21, "3": 18, "4": 7, "5": 3, "6": 2, "7 to 48": 33}, "modes_that_carry_the_most_heat": [{"branch": 3, "at": "q = (0, 0, 1/5)", "equivalent_wavevectors": 2, "frequency_cm-1": 31, "speed_km_per_s": 5.4, "lifetime_ps": 24, "percent_of_heat": 4.2}, {"branch": 3, "at": "q = (1/7, 0, 0)", "equivalent_wavevectors": 2, "frequency_cm-1": 44, "speed_km_per_s": 5.5, "lifetime_ps": 12, "percent_of_heat": 3.4}, {"branch": 2, "at": "q = (1/7, 0, 1/5)", "equivalent_wavevectors": 4, "frequency_cm-1": 31, "speed_km_per_s": 3.2, "lifetime_ps": 22, "percent_of_heat": 3.3}, {"branch": 2, "at": "q = (0, 1/13, 1/5)", "equivalent_wavevectors": 4, "frequency_cm-1": 25, "speed_km_per_s": 2.9, "lifetime_ps": 27, "percent_of_heat": 3.0}, {"branch": 2, "at": "q = (1/7, 1/13, 1/5)", "equivalent_wavevectors": 8, "frequency_cm-1": 36, "speed_km_per_s": 2.9, "lifetime_ps": 11, "percent_of_heat": 2.4}, {"branch": 3, "at": "q = (0, 1/13, 0)", "equivalent_wavevectors": 2, "frequency_cm-1": 35, "speed_km_per_s": 4.9, "lifetime_ps": 12, "percent_of_heat": 2.4}, {"branch": 3, "at": "q = (0, 1/13, 1/5)", "equivalent_wavevectors": 4, "frequency_cm-1": 43, "speed_km_per_s": 4.6, "lifetime_ps": 7.0, "percent_of_heat": 2.0}, {"branch": 4, "at": "q = (1/7, 0, 1/5)", "equivalent_wavevectors": 4, "frequency_cm-1": 50, "speed_km_per_s": 5.0, "lifetime_ps": 5.0, "percent_of_heat": 1.9}], "heat_capacity_weighted_anharmonic_linewidth_percent_of_frequency": 6.5, "cubic_forces_at_classical_thermal_displacements_percent_of_harmonic": 23, "four_phonon_percent_of_heat_carrying_phonons_scattering": 15, "tunnelling_percent_of_conductivity": 24}, "structure": {"cell": {"a": 6.256, "b": 3.713, "c": 12.127}, "sites": [["Ba", "4c", 0.0896, 0.25, 0.1421], ["Ca", "4c", 0.413, 0.25, 0.8926], ["O", "4c", 0.1561, 0.25, 0.752], ["O", "4c", 0.2158, 0.25, 0.4817]], "relaxed_in": "r²SCAN", "starting_structure": "a calculated one from the Materials Project"}, "ground_state": {"method": "r²SCAN", "program": "dft", "energy_above_hull_meV_per_atom": 59, "magnetic_order": "none"}, "notes_on_the_results": {"notes": ["The conductivity would be 14% higher without four-phonon scattering, and 1% lower in the relaxation-time approximation.", "Our own correction for the longest sound waves, which phono3py's mesh samples poorly, gives 10% of the conductivity.", "Tunnelling isn't calculated again for the mean values without four-phonon scattering, with one isotope of each element and in grains, but is held at 0.48 W/(m K).", "By the fitted force constants, the lowest optical mode at Γ is 50 cm⁻¹, moving the atoms mostly along b, with 89% of its kinetic energy on Ba; and the lowest mode of the waves that double the cell, at q = (0, 0, 1/2), is 31 cm⁻¹, moving the atoms mostly along b, with 71% of its kinetic energy on Ba, 16% on Ca and 14% on O. Under 40 cm⁻¹ the fit can be off by tens of cm⁻¹, and can hide a weak instability.", "At 600 K its phonons are strongly damped. Heat then also shifts their frequencies, which is left out, and can change the value by a third or more.", "A separate calculation of its harmonic spectrum, by frozen waves, found no imaginary mode at its own wavevectors."]}, "run_times": {"this_property": ["Drawing of randomly displaced supercells: 2 s on 4 vCPUs (AMD EPYC).", "r²SCAN single point, 56 runs: from 13 s (48 atoms, 4 k-points) to 33 s (80 atoms, 2 k-points) on 4 vCPUs (AMD EPYC), summing to 21 min.", "r²SCAN single point, 34 runs: from 8 s (64 atoms, 4 k-points) to 21 s (80 atoms, 4 k-points) on 16 vCPUs, summing to 7.5 min.", "r²SCAN DFPT permittivity and Born charges with their ground state (16 atoms, 30 k-points, further k-points of its own for the field's response): 13 s on 16 vCPUs (AMD EPYC).", "phono3py and FourPhonon, phonon Boltzmann transport with three-phonon scattering and randomly sampled four-phonon processes, after a fit of force constants to given forces (16 atoms, 455 three-phonon q-points): 3.2 min on 16 vCPUs (AMD EPYC).", "Together these used 4.3 vCPU-hours."]}}